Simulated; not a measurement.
{"formula": "Ba6As2PO", "space_group": "P2_1/c", "property": "orbital make-up of the electronic states", "method": {"name": "r²SCAN+rVV10, with Löwdin's projections of the states", "program": "our DFT code", "known_error": "In our tests on 61 crystals, our DFT code and VASP agreed within 0.05 eV on a centre and 1 point on a share nine times in ten, but another choice of orbitals often changes a share by 10 to 60% of itself, and typically moves a centre by 0.1 eV, or by 0.3 for an early metal's d and 0.7 for a metal's p."}, "notes": ["Our DFT code projects the states on free atoms' orbitals, made orthogonal by Löwdin's method, and our own script averages over energy, so counts and shares are approximate.", "A shell's centre is the mean energy of the middle 80% of its filled states, over all its element's atoms, and its marks are the means around their 10% and 90% points. Its count includes its share of the bonds, so a formally empty shell has one too.", "What a shell has below the lowest energy that is counted, as in the 2s bands of N, O and F, is left out, so its count can be short.", "Energies are from the Fermi level, and states are counted down to −12 eV, or −17 for Ba 5p and As 4s. A shell may have gaps between its marks, so its centre is a mean and needn't be a level. Weight in a distant band can pull a mark far out, and the centre too.", "Densities of states are of both spins, and are converged to about 5%, except beside narrow peaks and in dips. Those at the Fermi level are averaged over about 0.1 eV, so beside a steep edge they take in its tail.", "The rest of the states lies in shells that aren't named, such as most elements' outer s, or in no orbital, as between the atoms. Most metals' empty p shells aren't projected on, so their neighbours' counts and shares take in part of that weight.", "The empty d shell of Ba is projected on for the shares, and not for the counts.", "The d shell of Ba is wide enough to take in part of the neighbours' states, so its weight at the Fermi level can be too high.", "These states are calculated without spin–orbit coupling, which would split Ba 5p."], "caution": "The crystal's structure or ground state is in some doubt; see the notes after the results.", "values": {"filled_shells": {"Ba 5p": {"electrons_per_atom": 5.9, "centre_eV": -14.28, "lower_mark_eV": -14.8, "upper_mark_eV": -13.8}, "As 4s": {"electrons_per_atom": 1.8, "centre_eV": -10.07, "lower_mark_eV": -10.9, "upper_mark_eV": -10.0}, "As 4p": {"electrons_per_atom": 4.8, "centre_eV": -2.13, "lower_mark_eV": -2.7, "upper_mark_eV": -1.6}, "P 3p": {"electrons_per_atom": 4.8, "centre_eV": -1.89, "lower_mark_eV": -2.6, "upper_mark_eV": -1.5}, "O 2p": {"electrons_per_atom": 5.3, "centre_eV": -3.83, "lower_mark_eV": -3.9, "upper_mark_eV": -3.3}}, "states_at_the_fermi_level_per_eV_per_atom": 0.32, "mean_states_per_eV_per_atom_in_ranges_from_the_fermi_level": {"−1.5 to 0 eV": 0.12, "−0.3 to 0 eV": 0.29, "0 to 0.3 eV": 0.44, "0 to 1.5 eV": 0.79}, "shares_at_the_fermi_level_percent": {"Ba 5d": 71, "As 4p": 7, "P 3p": 3, "As 4s": 1, "O 2p": 1, "the rest": 18}, "states_at_the_fermi_level_per_eV_per_atom_of_its_element": {"Ba 5d": 0.38, "As 4s": 0.014, "As 4p": 0.11, "P 3p": 0.082, "O 2p": 0.027}}, "structure": {"cell": {"a": 7.452, "b": 8.465, "c": 13.129, "beta": 124.27}, "sites": [["Ba", "4e", 0.1415, 0.0467, 0.268], ["Ba", "4e", 0.2548, 0.6786, 0.0578], ["Ba", "4e", 0.399, 0.1986, 0.0659], ["As", "4e", 0.2918, 0.0949, 0.7481], ["P", "2a", 0, 0, 0], ["O", "2d", 0.5, 0, 0.5]], "relaxed_in": "r²SCAN+rVV10", "starting_structure": "a calculated one from the Alexandria database"}, "ground_state": {"method": "r²SCAN+rVV10", "program": "our DFT code", "energy_above_hull_meV_per_atom": 91, "magnetic_order": "ferromagnetic", "kind_of_order_is_decided_in_this_method": false}, "notes_on_the_results": {"notes": ["Within 1.5 eV of the Fermi level the density of states, per eV and atom and averaged over about 0.1 eV, is highest (1.14) at the lower end of that range. Unaveraged, it is under 0.002, as in a gap or a very light band, from about −1.38 to −0.68 eV.", "The remaining notes are on the crystal's structure and ground state.", "The magnetic order is undecided, since a rougher run with opposed spins, which are slight within the atomic spheres, ended near or below parallel spins and wasn't followed up. DFT often gives a metal weak moments that the real one lacks, so this one's may not be real."]}, "run_times": {"this_property": ["Our DFT code, r²SCAN+rVV10 single point with density of states, 2 runs (20 atoms, 100 k-points, 432-point k-mesh for the density of states, spin-polarised): 3.0 to 3.6 min each on 16 vCPUs (AMD EPYC).", "Of these, the runs added for the analysis of the shells (methods run: r²SCAN+rVV10) used 47 vCPU-minutes.", "Of these, the runs added for the analysis of the Fermi level (methods run: r²SCAN+rVV10) used 57 vCPU-minutes.", "A calculation may also rest on runs that weren't added for it."]}}